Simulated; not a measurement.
{"series": "desorption of a radical, as the crystal changes (reaction: H* → H(g); face: (001)-c(4×4)β; cover of the other sites: none; other atom's group: nothing; at a surface As atom)", "what_changes": "the crystal", "about": "These values are gathered from the members' own records, and the series may have further members that aren't given here. A pair of members is compared in the methods that have both. The methods disagree on it if two put it in opposite orders, each by more than any stated margin, and it's otherwise too close to tell if one is within that margin. Signs are counted likewise. A percentage is null where the mean size is within the margin. Agreement between methods doesn't show that they're right.", "quantities": [{"quantity": "the desorption energy, in eV", "methods_and_checks": ["Plane-wave PAW DFT on slabs in the DFT code, with no zero-point terms. A learned potential proposed the structures, r²SCAN+rVV10 converged them, and any other method is a single point on those. Too few measurements were found to check this sort of step. Against the measured barrier to methyl's desorption from GaAs(001), whose face and coverage needn't be ours, r²SCAN+rVV10 was 0.37 eV too low (19% of its size). On the same structures the error was 0.26 eV (13%) in HSE06-D3(BJ), 0.36 eV (18%) in rev-vdW-DF2, 0.74 eV (38%) in RPBE. RPBE has no dispersion term, so can put a state that dispersion binds, as it does a large adsorbed molecule, far too high. The methods' agreement is therefore also counted without it."], "members": [{"member": "AlAs", "note": "Its own record lists a doubt.", "r²SCAN+rVV10": 1.77, "HSE06-D3(BJ)": 1.71, "rev-vdW-DF2": 1.74, "RPBE": 1.55}, {"member": "GaAs", "note": "Its own record lists a doubt.", "r²SCAN+rVV10": 1.74, "HSE06-D3(BJ)": 1.68, "rev-vdW-DF2": 1.71, "RPBE": 1.51}], "agreement": {"margin": 0.03, "all methods but RPBE": {"on_each_member's_sign": {"agree": 2, "disagree": 0}, "on_each_pair's_order": {"agree": 0, "disagree": 0, "too_close_to_tell": 1}}, "all methods": {"on_each_member's_sign": {"agree": 2, "disagree": 0}, "on_each_pair's_order": {"agree": 0, "disagree": 0, "too_close_to_tell": 1}}, "HSE06-D3(BJ) against r²SCAN+rVV10": {"on_each_member's_sign": {"agree": 2, "disagree": 0}, "on_each_pair's_order": {"agree": 0, "disagree": 0, "too_close_to_tell": 1}, "mean_difference": -0.06, "mean_absolute_difference_as_percent_of_the_mean_size": 3.4, "mean_absolute_difference_in_changes_between_members_as_percent_of_their_mean_size": 0.0}, "rev-vdW-DF2 against r²SCAN+rVV10": {"on_each_member's_sign": {"agree": 2, "disagree": 0}, "on_each_pair's_order": {"agree": 0, "disagree": 0, "too_close_to_tell": 1}, "mean_difference": -0.03, "mean_absolute_difference_as_percent_of_the_mean_size": 1.7, "mean_absolute_difference_in_changes_between_members_as_percent_of_their_mean_size": 0.0}, "RPBE against r²SCAN+rVV10": {"on_each_member's_sign": {"agree": 2, "disagree": 0}, "on_each_pair's_order": {"agree": 0, "disagree": 0, "too_close_to_tell": 1}, "mean_difference": -0.225, "mean_absolute_difference_as_percent_of_the_mean_size": 12.8, "mean_absolute_difference_in_changes_between_members_as_percent_of_their_mean_size": 33.3}}}]}